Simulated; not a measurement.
{"material": "LaAlO₃/YAl₀.₅Ga₀.₅O₃ on LaAlO₃(001)", "family": "junctions of perovskite oxides", "design": {"substrate": "LaAlO3", "face": "001", "first": "LaAlO3", "second": "YAl0.5Ga0.5O3"}, "junction": "LaAlO₃/YAl₀.₅Ga₀.₅O₃ on LaAlO₃(001)", "structure": "perovskite", "substrate": "LaAlO₃", "face": "(001)", "method": {"program": "dft", "version": "0.2.0 for most permittivities and relaxations of superlattices", "settings": "PAW at 520 eV. Each layer is relaxed in r²SCAN as a strained bulk crystal. Its band edges are those of a dielectric-dependent hybrid, which is PBE0 with its share of exact exchange set once to the inverse of the layer's electronic permittivity in r²SCAN. r²SCAN adds the shifts from a finer k-mesh and from spin–orbit coupling. The potentials at the atoms of an r²SCAN superlattice line up the two layers, whose middles are held while the interfaces relax, and the barriers are the mean of its two interfaces'."}, "check_against_measurements": {"summary": "The barrier for holes was compared with five measured junctions (Schafranek et al., 2011; Treske et al., 2015; Baniecki et al., 2017; Kim et al., 2019; Hoffmann et al., 2026), which are too few for a verdict. Two of the five are photoemission values that their authors think 0.3 and 0.4 eV too small, and two more junctions were left out since laboratories disagree. Its mean error was 0.58 eV in a value, more than the measured values' mean size of 0.34 eV, and 0.43 eV in a change between two junctions, which beats predicting no change (0.73 eV) only through one of the five. Two barriers calculated as 1.1 eV were measured as 0.16 and 0.30 eV, and one calculated as −0.54 eV as 0.15 eV. HSE06, which hadn't been chosen beforehand, did better on the same five, with 0.37 eV in a value and 0.16 eV in a change. The barrier for electrons did worse than predicting no change, with a mean error of 1.2 eV on six junctions, whose values were derived from valence offsets and gaps, or from tunnelling fits that their authors call underestimates (Kim et al., 2017 and 2019; Cho et al., 2021). Alloys and the gaps are unchecked.", "properties": {"barrier for holes": {"bar": "missed, with too few cases, an error in a change of 0.43 eV, against a bar of 0.35 and 0.73 for predicting no change, and an error in a value of 0.58 eV, against a bar of 0.17", "least_change_taken_as_resolved": "0.75 eV"}}, "failed": {"barrier for electrons": "an error in a change of 0.83 eV, against a bar of 0.13 and 0.27 for predicting no change"}}, "warnings": "An alloy is one small ordered cell, the interfaces are undoped, and the atoms don't vibrate. Whether a layer could be grown, or would relax its strain, separate or take another structure, is untested. Each bulk layer keeps a centre of inversion, so a ferroelectric is calculated unpolarised. The superlattice's free planes can polarise. In five junctions with a titanate, barring their moves in the plane changed the r²SCAN line-up by up to 0.05 eV. Relaxed in the DFT code's r²SCAN, eleven alloys' lattice constants lay from 0.1% below to 0.8% above the interpolated ones, so an alloy's strains can be out by that much. Two B cations in equal amounts are in rock-salt order, whose gap may be far from a random alloy's. The layers share an AO plane at one interface and a BO₂ plane at the other, and the barriers are the mean of the two. Those planes leave no charge even where the cations' valences differ, so any electron gas is left out.", "definitions": "The barrier for electrons is the second layer's conduction edge less the first's, and that for holes is the first's valence edge less the second's. Of the four methods, the last is the result, and the only one that the check against measurements speaks of. The substrate only sets the lattice in the plane. Strain is positive under tension, against a lattice that in an alloy is interpolated linearly between calculated ones.", "barriers_from_the_first_layer_into_the_second_eV": {"r²SCAN": {"electrons": 1.437, "holes": 0.124}, "HSE06": {"electrons": 1.501, "holes": 0.138}, "dielectric-dependent hybrid": {"electrons": 1.559, "holes": 0.281}, "that hybrid with spin–orbit coupling": {"electrons": 1.557, "holes": 0.263}}, "calculated_alignment": "straddling (type I)", "layers": [{"material": "LaAlO₃", "is_an_ordered_model_of_an_alloy": false, "strains_along_the_cell_vectors_in_the_plane_percent": [0.0, 0.0], "principal_strains_in_the_plane_percent": [-0.0, -0.0], "strain_along_the_growth_percent": -0.12, "mean_bonds_A": {"Al–O": 1.902}, "mean_B_O_B_angles_degrees": {"in the plane": 171.7, "across the plane": 168.6}, "electronic_permittivity_r2scan": 4.4, "share_of_exact_exchange": 0.227, "orbitals_of_the_edges_r2scan": {"valence": {"O 2p": 0.941, "La 5d": 0.051}, "conduction": {"O 2s": 0.064, "O 2p": 0.017, "La 5d": 0.891, "La 4f": 0.027}}, "gap_eV": {"r²SCAN": 4.238, "HSE06": 5.136, "dielectric-dependent hybrid": 5.679, "that hybrid with spin–orbit coupling": 5.68}, "structure_before_relaxing_A": {"symbols": ["O", "O", "O", "O", "O", "O", "O", "O", "O", "O", "O", "O", "Al", "Al", "Al", "Al", "La", "La", "La", "La"], "cell": [[5.363, 0.0, 0.0], [0.0, 5.363, 0.0], [0.0, 0.0, 7.584]], "positions": [[1.206675, 1.474825, -0.189611], [3.888175, 1.206675, 0.189611], [1.474825, 4.156325, -0.189611], [4.156325, 3.888175, 0.189611], [0.268135, 0.0, 1.896], [2.413365, 2.6815, 1.896], [1.206675, 1.474825, 3.981611], [3.888175, 1.206675, 3.602389], [1.474825, 4.156325, 3.981611], [4.156325, 3.888175, 3.602389], [-0.268135, 0.0, 5.688], [2.949635, 2.6815, 5.688], [0.0, 0.0, 0.0], [2.6815, 2.6815, 0.0], [0.0, 0.0, 3.792], [2.6815, 2.6815, 3.792], [2.6815, 0.0, 1.896], [0.0, 2.6815, 1.896], [2.6815, 0.0, 5.688], [0.0, 2.6815, 5.688]]}, "structure_after_relaxing_A": {"symbols": ["O", "O", "O", "O", "O", "O", "O", "O", "O", "O", "O", "O", "Al", "Al", "Al", "Al", "La", "La", "La", "La"], "cell": [[5.363, 0.0, 0.0], [0.0, 5.363, 0.0], [0.0, 0.0, 7.57505]], "positions": [[1.338779, 1.342792, 7.438268], [4.020279, 1.338708, 0.136782], [1.342721, 4.024292, 7.438268], [4.024221, 4.020208, 0.136782], [0.189403, 0.000193, 1.893763], [2.492097, 2.681693, 1.893763], [1.338779, 1.342792, 3.924307], [4.020279, 1.338708, 3.650743], [1.342721, 4.024292, 3.924307], [4.024221, 4.020208, 3.650743], [5.173597, -0.000193, 5.681288], [2.870903, 2.681307, 5.681288], [0.0, -0.0, 0.0], [2.6815, 2.6815, 0.0], [0.0, -0.0, 3.787525], [2.6815, 2.6815, 3.787525], [2.685952, -0.001027, 1.893763], [-0.004452, 2.680473, 1.893763], [2.677048, 0.001027, 5.681288], [0.004452, 2.682527, 5.681288]]}}, {"material": "YAl₀.₅Ga₀.₅O₃", "is_an_ordered_model_of_an_alloy": true, "strains_along_the_cell_vectors_in_the_plane_percent": [1.06, 1.06], "principal_strains_in_the_plane_percent": [1.06, 1.06], "strain_along_the_growth_percent": -1.16, "mean_bonds_A": {"Al–O": 1.917, "Ga–O": 1.989}, "mean_B_O_B_angles_degrees": {"in the plane": 149.8, "across the plane": 147.8}, "electronic_permittivity_r2scan": 4.01, "share_of_exact_exchange": 0.25, "orbitals_of_the_edges_r2scan": {"valence": {"O 2p": 0.978, "Y 4p": 0.006, "Y 4d": 0.012}, "conduction": {"O 2s": 0.32, "O 2p": 0.095, "Al 3s": 0.1, "Ga 4s": 0.244, "Y 4s": 0.013, "Y 5s": 0.208, "Y 4d": 0.021}}, "gap_eV": {"r²SCAN": 5.799, "HSE06": 6.775, "dielectric-dependent hybrid": 7.519, "that hybrid with spin–orbit coupling": 7.5}, "structure_before_relaxing_A": {"symbols": ["O", "O", "O", "O", "O", "O", "O", "O", "O", "O", "O", "O", "Al", "Ga", "Ga", "Al", "Y", "Y", "Y", "Y"], "cell": [[5.363, 0.0, 0.0], [0.0, 5.363, 0.0], [0.0, 0.0, 7.458875]], "positions": [[1.206675, 1.474825, -0.186453], [3.888175, 1.206675, 0.186453], [1.474825, 4.156325, -0.186453], [4.156325, 3.888175, 0.186453], [0.268177, 0.0, 1.864719], [2.413323, 2.6815, 1.864719], [1.206675, 1.474825, 3.91589], [3.888175, 1.206675, 3.542985], [1.474825, 4.156325, 3.91589], [4.156325, 3.888175, 3.542985], [-0.268177, 0.0, 5.594156], [2.949677, 2.6815, 5.594156], [0.0, 0.0, 0.0], [2.6815, 2.6815, 0.0], [0.0, 0.0, 3.729438], [2.6815, 2.6815, 3.729438], [2.6815, 0.0, 1.864719], [0.0, 2.6815, 1.864719], [2.6815, 0.0, 5.594156], [0.0, 2.6815, 5.594156]]}, "structure_after_relaxing_A": {"symbols": ["O", "O", "O", "O", "O", "O", "O", "O", "O", "O", "O", "O", "Al", "Ga", "Ga", "Al", "Y", "Y", "Y", "Y"], "cell": [[5.363, 0.0, 0.0], [0.0, 5.363, 0.0], [-0.000524, 0.0, 7.418898]], "positions": [[1.057618, 1.568643, 7.047701], [3.800975, 1.065508, 0.36521], [1.561501, 4.297492, 7.053689], [4.304858, 3.794357, 0.371197], [0.5141, 0.150623, 1.82029], [2.167138, 2.832123, 1.889159], [1.119213, 1.615992, 4.074659], [3.73938, 1.112857, 3.338252], [1.623096, 4.250143, 4.080646], [4.243263, 3.747008, 3.344239], [4.848376, -0.150623, 5.598608], [3.195338, 2.530877, 5.529739], [0.0, 0.0, 0.0], [2.6815, 2.6815, 0.0], [-0.000262, 0.0, 3.709449], [2.681238, 2.6815, 3.709449], [2.73956, -0.290936, 1.855097], [-0.058322, 2.390564, 1.854352], [2.622916, 0.290936, 5.563801], [0.057798, 2.972436, 5.564546]]}}], "superlattice": {"thicknesses_A": {"LaAlO₃": 20.8, "YAl₀.₅Ga₀.₅O₃": 24.1}, "atoms_held": [1, 3, 6, 8, 11, 14, 17, 20, 23, 26, 29, 31, 34, 36, 39, 42, 45, 48, 51, 53, 56, 59, 63, 66, 70, 73, 76, 79, 82, 85, 89, 92, 95, 98, 102, 105, 108, 111, 115, 118], "structure_before_relaxing_A": {"symbols": ["O", "O", "O", "O", "O", "O", "O", "O", "O", "O", "O", "O", "O", "O", "O", "O", "O", "O", "O", "O", "O", "O", "O", "O", "O", "O", "O", "O", "O", "O", "O", "O", "O", "Al", "Al", "Al", "Al", "Al", "Al", "Al", "Al", "Al", "Al", "Al", "La", "La", "La", "La", "La", "La", "La", "La", "La", "La", "La", "O", "O", "O", "O", "O", "O", "O", "O", "O", "O", "O", "O", "O", "O", "O", "O", "O", "O", "O", "O", "O", "O", "O", "O", "O", "O", "O", "O", "O", "O", "O", "O", "O", "O", "O", "O", "O", "O", "O", "Al", "Al", "Al", "Ga", "Ga", "Ga", "Ga", "Ga", "Ga", "Ga", "Al", "Al", "Al", "Y", "Y", "Y", "Y", "Y", "Y", "Y", "Y", "Y", "Y", "Y", "Y", "Y"], "cell": [[5.363, 0.0, 0.0], [0.0, 5.363, 0.0], [-0.001703, 0.0, 44.942806]], "positions": [[1.337076, 1.342792, 44.806024], [1.338779, 1.342792, 7.438268], [1.338779, 1.342792, 15.013318], [4.020279, 1.338708, 7.711832], [4.020279, 1.338708, 15.286882], [1.341018, 4.024292, 44.806024], [1.342721, 4.024292, 7.438268], [1.342721, 4.024292, 15.013318], [4.024221, 4.020208, 7.711832], [4.024221, 4.020208, 15.286882], [0.189403, 0.000193, 1.893763], [0.189403, 0.000193, 9.468813], [0.189403, 0.000193, 17.043863], [2.492097, 2.681693, 1.893763], [2.492097, 2.681693, 9.468813], [2.492097, 2.681693, 17.043863], [1.338779, 1.342792, 3.924307], [1.338779, 1.342792, 11.499357], [1.338779, 1.342792, 19.074407], [4.020279, 1.338708, 3.650743], [4.020279, 1.338708, 11.225793], [4.020279, 1.338708, 18.800843], [1.342721, 4.024292, 3.924307], [1.342721, 4.024292, 11.499357], [1.342721, 4.024292, 19.074407], [4.024221, 4.020208, 3.650743], [4.024221, 4.020208, 11.225793], [4.024221, 4.020208, 18.800843], [5.173597, 5.362807, 5.681288], [5.173597, 5.362807, 13.256338], [2.870903, 2.681307, 5.681288], [2.870903, 2.681307, 13.256338], [2.870903, 2.681307, 20.831388], [0.0, 0.0, -0.0], [0.0, 0.0, 7.57505], [0.0, 0.0, 15.1501], [2.6815, 2.6815, 7.57505], [2.6815, 2.6815, 15.1501], [0.0, 0.0, 3.787525], [0.0, 0.0, 11.362575], [0.0, 0.0, 18.937625], [2.6815, 2.6815, 3.787525], [2.6815, 2.6815, 11.362575], [2.6815, 2.6815, 18.937625], [2.685952, 5.361973, 1.893763], [2.685952, 5.361973, 9.468813], [2.685952, 5.361973, 17.043863], [5.358548, 2.680473, 1.893763], [5.358548, 2.680473, 9.468813], [5.358548, 2.680473, 17.043863], [2.677048, 0.001027, 5.681288], [2.677048, 0.001027, 13.256338], [0.004452, 2.682527, 5.681288], [0.004452, 2.682527, 13.256338], [0.004452, 2.682527, 20.831388], [1.058011, 1.568643, 22.314915], [1.057487, 1.568643, 29.733813], [1.056963, 1.568643, 37.152711], [3.800844, 1.065508, 23.051322], [3.80032, 1.065508, 30.47022], [3.799796, 1.065508, 37.889118], [3.800975, 1.065508, 0.36521], [1.561894, 4.297492, 22.320903], [1.56137, 4.297492, 29.739801], [1.560846, 4.297492, 37.158699], [4.304727, 3.794357, 23.057309], [4.304203, 3.794357, 30.476207], [4.303679, 3.794357, 37.895105], [4.304858, 3.794357, 0.371197], [0.513969, 0.150623, 24.506402], [0.513445, 0.150623, 31.9253], [0.512921, 0.150623, 39.344198], [2.167007, 2.832123, 24.575271], [2.166483, 2.832123, 31.994169], [2.165959, 2.832123, 39.413067], [1.119082, 1.615992, 26.760771], [1.118558, 1.615992, 34.179669], [1.118034, 1.615992, 41.598567], [3.739249, 1.112857, 26.024364], [3.738725, 1.112857, 33.443262], [3.738201, 1.112857, 40.86216], [1.622965, 4.250143, 26.766758], [1.622441, 4.250143, 34.185656], [1.621917, 4.250143, 41.604554], [4.243132, 3.747008, 26.030351], [4.242608, 3.747008, 33.449249], [4.242084, 3.747008, 40.868147], [4.848769, 5.212377, 20.865822], [4.848245, 5.212377, 28.28472], [4.847721, 5.212377, 35.703618], [4.847197, 5.212377, 43.122516], [3.195207, 2.530877, 28.215851], [3.194683, 2.530877, 35.634749], [3.194159, 2.530877, 43.053647], [-0.000131, 0.0, 22.686112], [-0.000655, 0.0, 30.10501], [-0.001179, 0.0, 37.523908], [2.681369, 2.6815, 22.686112], [2.680845, 2.6815, 30.10501], [2.680321, 2.6815, 37.523908], [2.6815, 2.6815, -0.0], [-0.000393, 0.0, 26.395561], [-0.000917, 0.0, 33.814459], [-0.001441, 0.0, 41.233357], [2.681107, 2.6815, 26.395561], [2.680583, 2.6815, 33.814459], [2.680059, 2.6815, 41.233357], [2.739429, 5.072064, 24.541209], [2.738905, 5.072064, 31.960107], [2.738381, 5.072064, 39.379005], [5.304547, 2.390564, 24.540464], [5.304023, 2.390564, 31.959362], [5.303499, 2.390564, 39.37826], [2.623309, 0.290936, 20.831015], [2.622785, 0.290936, 28.249913], [2.622261, 0.290936, 35.668811], [2.621737, 0.290936, 43.087709], [0.057667, 2.972436, 28.250658], [0.057143, 2.972436, 35.669556], [0.056619, 2.972436, 43.088454]]}, "structure_after_relaxing_A": {"symbols": ["O", "O", "O", "O", "O", "O", "O", "O", "O", "O", "O", "O", "O", "O", "O", "O", "O", "O", "O", "O", "O", "O", "O", "O", "O", "O", "O", "O", "O", "O", "O", "O", "O", "Al", "Al", "Al", "Al", "Al", "Al", "Al", "Al", "Al", "Al", "Al", "La", "La", "La", "La", "La", "La", "La", "La", "La", "La", "La", "O", "O", "O", "O", "O", "O", "O", "O", "O", "O", "O", "O", "O", "O", "O", "O", "O", "O", "O", "O", "O", "O", "O", "O", "O", "O", "O", "O", "O", "O", "O", "O", "O", "O", "O", "O", "O", "O", "O", "Al", "Al", "Al", "Ga", "Ga", "Ga", "Ga", "Ga", "Ga", "Ga", "Al", "Al", "Al", "Y", "Y", "Y", "Y", "Y", "Y", "Y", "Y", "Y", "Y", "Y", "Y", "Y"], "cell": [[5.363, 0.0, 0.0], [0.0, 5.363, 0.0], [-0.001703, 0.0, 44.942806]], "positions": [[1.096928, 1.552555, 44.608372], [1.338779, 1.342792, 7.438268], [1.357377, 1.326204, 15.003341], [4.020279, 1.338708, 7.711832], [4.036556, 1.359724, 15.300426], [1.513832, 4.284512, 44.612298], [1.342721, 4.024292, 7.438268], [1.320773, 4.004861, 14.991721], [4.024221, 4.020208, 7.711832], [4.005913, 4.038872, 15.292123], [0.258449, 0.034683, 1.875832], [0.189403, 0.000193, 9.468813], [0.23389, 0.000287, 17.048794], [2.420686, 2.705287, 1.912075], [2.492097, 2.681693, 9.468813], [2.443794, 2.712701, 17.05202], [1.36594, 1.3079, 3.961592], [1.338779, 1.342792, 11.499357], [1.288378, 1.412355, 19.131914], [4.036552, 1.346077, 3.647698], [4.020279, 1.338708, 11.225793], [3.956437, 1.279513, 18.726036], [1.314789, 3.992297, 3.959247], [1.342721, 4.024292, 11.499357], [1.468433, 4.165067, 19.190048], [4.010507, 4.029319, 3.645117], [4.024221, 4.020208, 11.225793], [4.11288, 3.955471, 18.729939], [5.161639, 5.360249, 5.686537], [5.173597, 5.362807, 13.256338], [2.88185, 2.680487, 5.687035], [2.870903, 2.681307, 13.256338], [2.994657, 2.549183, 20.790634], [-0.034653, 0.040288, -0.037441], [0.0, 0.0, 7.57505], [0.006439, -0.001872, 15.150955], [2.6815, 2.6815, 7.57505], [2.673043, 2.685878, 15.148371], [0.009323, -0.010428, 3.795508], [0.0, 0.0, 11.362575], [-0.015722, 0.022871, 18.949404], [2.673629, 2.671989, 3.806337], [2.6815, 2.6815, 11.362575], [2.703889, 2.714792, 18.933811], [2.689401, 5.318723, 1.921509], [2.685952, 5.361973, 9.468813], [2.687181, 5.3569, 17.049535], [5.352997, 2.63124, 1.920383], [5.358548, 2.680473, 9.468813], [5.35011, 2.6685, 17.018797], [2.679357, -0.005435, 5.692092], [2.677048, 0.001027, 13.256338], [0.003631, 2.676129, 5.69143], [0.004452, 2.682527, 13.256338], [0.025957, 2.802047, 20.793083], [1.130731, 1.509192, 22.416503], [1.057487, 1.568643, 29.733813], [1.057898, 1.570048, 37.145616], [3.851812, 1.091137, 23.026437], [3.80032, 1.065508, 30.47022], [3.80061, 1.070267, 37.880241], [3.82429, 1.119438, 0.215854], [1.603049, 4.312416, 22.342835], [1.56137, 4.297492, 29.739801], [1.55986, 4.299222, 37.151792], [4.311496, 3.806554, 23.039919], [4.304203, 3.794357, 30.476207], [4.302874, 3.799035, 37.88649], [4.266677, 3.848994, 0.220566], [0.509086, 0.126222, 24.529836], [0.513445, 0.150623, 31.9253], [0.516019, 0.157448, 39.329135], [2.178235, 2.843233, 24.589063], [2.166483, 2.832123, 31.994169], [2.161393, 2.839565, 39.39767], [1.116765, 1.619619, 26.75887], [1.118558, 1.615992, 34.179669], [1.114527, 1.62909, 41.583104], [3.739728, 1.115491, 26.019235], [3.738725, 1.112857, 33.443262], [3.732729, 1.119415, 40.842866], [1.624428, 4.249053, 26.780326], [1.622441, 4.250143, 34.185656], [1.62468, 4.261926, 41.589107], [4.24401, 3.746108, 26.03508], [4.242608, 3.747008, 33.449249], [4.244473, 3.753207, 40.847828], [4.944375, 5.345441, 20.831566], [4.846664, 5.213532, 28.287125], [4.847721, 5.212377, 35.703618], [4.874472, 5.240563, 43.072318], [3.197566, 2.528756, 28.21821], [3.194683, 2.530877, 35.634749], [3.170966, 2.554956, 43.006123], [0.036492, -0.018819, 22.693669], [-0.000655, 0.0, 30.10501], [-0.000547, 0.003402, 37.515746], [2.677874, 2.669856, 22.712887], [2.680845, 2.6815, 30.10501], [2.679295, 2.684913, 37.516036], [2.704498, 2.73085, -0.048731], [-6.2e-05, -0.006622, 26.403522], [-0.000917, 0.0, 33.814459], [0.005712, 0.007746, 41.20638], [2.684771, 2.68983, 26.402758], [2.680583, 2.6815, 33.814459], [2.672379, 2.690208, 41.207783], [2.744424, 5.087886, 24.522471], [2.738905, 5.072064, 31.960107], [2.740964, 5.077413, 39.366672], [5.312125, 2.38197, 24.560843], [5.304023, 2.390564, 31.959362], [5.300331, 2.395818, 39.365942], [2.658968, 0.214925, 20.776262], [2.622556, 0.2917, 28.251577], [2.622261, 0.290936, 35.668811], [2.63178, 0.300974, 43.072371], [0.059701, 2.972375, 28.254682], [0.057143, 2.972436, 35.669556], [0.044274, 2.97897, 43.072212]]}}, "run_times": ["r²SCAN relaxation of a strained layer in the DFT code, 4 runs (20 atoms): 16 to 105 s each on 16 vCPUs (AMD EPYC, Intel Xeon).", "r²SCAN bands and permittivity of a strained layer in the DFT code, 2 runs (20 atoms): 68 to 91 s each on 16 vCPUs (AMD EPYC, Intel Xeon).", "r²SCAN, HSE06, dielectric-dependent hybrid and spin–orbit levels of a strained layer in the DFT code, 2 runs (20 atoms): 105 to 171 s each on 16 vCPUs (AMD EPYC, Intel Xeon).", "r²SCAN relaxation of the superlattice (120 atoms): 200 s on 16 vCPUs (Intel Xeon)."]}